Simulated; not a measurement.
{"material": "amorphous CaHfO₃ on GaN", "family": "amorphous insulators on GaN and silicon carbide", "design": {"channel": "GaN", "host": "Hf", "guest": "Ca", "share": 0.5, "nitrogen": 0}, "what": "one cell of amorphous CaHfO₃", "formula": "Ca21Hf21O63", "method": "Quenched from the melt with the learned potential PET-MAD, which also gave the vibrations, and relaxed with its cell in r²SCAN (our DFT code). The gap with vibrations is from one snapshot, so its difference from the gap at rest is noisy. A gap is at Γ. It passes over one filled level for every 20 anions, and up to as many empty ones that are spread over fewer than ten atoms. The optical permittivity is from r²SCAN in VASP.", "check_against_measurements": {"summary": "Barriers for holes were compared with 18 photoemission values from three groups, mostly of simple oxides on GaN. A change of insulator within one group's values was 0.63 eV off, against 1.03 eV for predicting no change, but among the metal oxides alone it was hardly better than predicting no change. Barriers for electrons failed the same check (1.6 eV off, no better than no change), and oxynitrides, the interface's own dipole and the other properties are unchecked.", "properties": {"barrier for holes": {"bar": "missed, with an error in a change of 0.63 eV, where 0.5 was allowed and predicting no change gives 1.03", "least_change_taken_as_resolved": "0.65 eV"}}, "failed": {"barrier for electrons": "an error in a change of 1.63 eV, against a bar of 0.50 and 1.60 for predicting no change"}}, "known_limit": "Against 12 measured cases on GaN and SiC, ten of this method's conduction edges were within about 0.8 eV, as often high as low. MgO's was about 3 eV too low, and that of an oxide of Al and Ti 1.5 eV too high. So a change in the barrier for electrons between insulators was no better than predicting none.", "caveats": ["By our own rule, a cell is partly crystallised if its cations' strongest Bragg peak is over half a perfect crystal's. Glassy ones have 0.15 to 0.4 of it, and some lie between.", "The hybrid's gaps of these glasses can miss those of real films by about 2 eV either way. Silica's is 9.9 eV against a measured 8.9 (Afanas'ev and Stesmans, 2000), and MgO's barriers on GaN are 2.3 eV for holes and 0.1 for electrons, against a measured 1.2 and 2.8 (Supardan and colleagues, 2019)."], "quench_ps": 14.4, "partly_crystallised": false, "density_g_cm3": 5.906, "optical_permittivity_zz": 3.466, "gap_ev": {"r2scan": 4.228, "hse06": 5.212, "dielectric_dependent_pbe0": 6.303, "dielectric_dependent_pbe0_with_vibrations": 6.033}, "cations": {"Ca": {"anions_around": 5.714, "median_bond_angstrom": 2.38}, "Hf": {"anions_around": 5.667, "median_bond_angstrom": 2.068}}, "largest_force_left_ev_angstrom": 0.039, "structure_from_learned_potential": {"lattice_angstrom": [[11.666, 0.0, 0.0], [0.0, 11.666, 0.0], [0.0, 0.0, 11.666]], "sites_fractional": [["O", 0.8996, 0.7207, 0.3821], ["Ca", 0.9551, 0.8713, 0.0778], ["Hf", 0.4001, 0.1474, 0.0679], ["Hf", 0.6254, 0.685, 0.6336], ["Ca", 0.7415, 0.6175, 0.0124], ["Ca", 0.8482, 0.5479, 0.7416], ["O", 0.0863, 0.7303, 0.9937], ["O", 0.0561, 0.1492, 0.5337], ["O", 0.2609, 0.1045, 0.4095], ["O", 0.811, 0.4749, 0.3993], ["O", 0.1823, 0.8779, 0.7911], ["O", 0.9124, 0.5279, 0.9366], ["Hf", 0.8267, 0.5932, 0.2809], ["Hf", 0.5089, 0.7371, 0.9133], ["O", 0.8299, 0.0169, 1.0], ["Hf", 0.1341, 0.5294, 0.606], ["Ca", 0.66, 0.0066, 0.0665], ["Hf", 0.0179, 0.5784, 0.0819], ["Ca", 0.94, 0.0476, 0.4119], ["Ca", 0.6949, 0.1255, 0.6304], ["O", 0.7402, 0.7879, 0.5583], ["O", 0.9087, 0.7419, 0.7399], ["O", 0.9721, 0.591, 0.5884], ["O", 0.3898, 0.8005, 0.0333], ["O", 0.0612, 0.2053, 0.817], ["Ca", 0.3306, 0.7776, 0.6901], ["Hf", 0.2976, 0.6941, 0.1376], ["O", 0.3384, 0.0814, 0.907], ["O", 0.4741, 0.6992, 0.5699], ["Hf", 0.1966, 0.2529, 0.4743], ["O", 0.3007, 0.2786, 0.0541], ["O", 0.4813, 0.1228, 0.6837], ["Hf", 0.6331, 0.0973, 0.3306], ["O", 0.8827, 0.1115, 0.7244], ["O", 0.2983, 0.037, 0.1399], ["Hf", 0.4739, 0.3129, 0.3349], ["O", 0.5516, 0.4723, 0.3947], ["Ca", 0.2332, 0.9403, 0.9809], ["Hf", 0.0617, 0.7679, 0.8275], ["O", 0.8376, 0.2789, 0.5332], ["O", 0.715, 0.5022, 0.1703], ["O", 0.6479, 0.8197, 0.9981], ["O", 0.6969, 0.5374, 0.6069], ["Hf", 0.5016, 0.0354, 0.8261], ["Ca", 0.2297, 0.4235, 0.1644], ["O", 0.0536, 0.0531, 0.0477], ["O", 0.3651, 0.3276, 0.463], ["O", 0.303, 0.4913, 0.6463], ["O", 0.4123, 0.6397, 0.8131], ["Ca", 0.1531, 0.1603, 0.1919], ["Hf", 0.9602, 0.2475, 0.6489], ["O", 0.1395, 0.4224, 0.8198], ["O", 0.0765, 0.4179, 0.0506], ["O", 0.4468, 0.4178, 0.2009], ["Hf", 0.2829, 0.5224, 0.8296], ["Ca", 0.1059, 0.7197, 0.3443], ["O", 0.4206, 0.6552, 0.2493], ["Ca", 0.4564, 0.4346, 0.0066], ["Hf", 0.8865, 0.1201, 0.1442], ["O", 0.9665, 0.5091, 0.2338], ["O", 0.4772, 0.1745, 0.2286], ["O", 0.6563, 0.6929, 0.8041], ["Ca", 0.7725, 0.8681, 0.8356], ["O", 0.3038, 0.9333, 0.5793], ["O", 0.0819, 0.37, 0.553], ["O", 0.1627, 0.6452, 0.7452], ["O", 0.7269, 0.145, 0.19], ["O", 0.9075, 0.3728, 0.7554], ["O", 0.7468, 0.0367, 0.4404], ["O", 0.6301, 0.2667, 0.387], ["Ca", 0.5489, 0.7899, 0.1649], ["Hf", 0.5658, 0.5486, 0.2361], ["Ca", 0.4341, 0.3336, 0.659], ["Hf", 0.952, 0.0866, 0.8922], ["O", 0.3845, 0.3834, 0.8398], ["O", 0.5471, 0.6082, 0.0484], ["O", 0.9745, 0.1867, 0.272], ["O", 0.4957, 0.062, 0.4362], ["O", 0.1682, 0.3163, 0.317], ["O", 0.8824, 0.688, 0.1248], ["O", 0.6651, 0.6889, 0.2848], ["O", 0.2387, 0.8191, 0.238], ["O", 0.9705, 0.9129, 0.8703], ["Ca", 0.3816, 0.5648, 0.4733], ["Ca", 0.3582, 0.9685, 0.3056], ["Ca", 0.7483, 0.8545, 0.3558], ["Hf", 0.375, 0.0778, 0.553], ["O", 0.8902, 0.9656, 0.2334], ["O", 0.6616, 0.0069, 0.7831], ["O", 0.1933, 0.6118, 0.4736], ["O", 0.0112, 0.8781, 0.5271], ["O", 0.2994, 0.5521, 0.008], ["O", 0.4594, 0.8702, 0.8134], ["Ca", 0.9672, 0.3622, 0.3632], ["Ca", 0.2478, 0.2411, 0.8366], ["O", 0.6176, 0.3093, 0.6261], ["O", 0.1578, 0.607, 0.1888], ["Ca", 0.1254, 0.9914, 0.6356], ["Hf", 0.6987, 0.3886, 0.5037], ["Hf", 0.9959, 0.3655, 0.9072], ["Hf", 0.91, 0.7478, 0.5583], ["O", 0.5944, 0.9467, 0.2489], ["O", 0.2711, 0.1978, 0.632], ["O", 0.9133, 0.2317, 0.9935], ["O", 0.5444, 0.1199, 0.9744]]}, "structure_after_r2scan": {"lattice_angstrom": [[11.942, 0.041, 0.023], [0.041, 11.828, 0.207], [0.023, 0.207, 11.146]], "sites_fractional": [["O", 0.8917, 0.7276, 0.3833], ["Ca", 0.9663, 0.8725, 0.0912], ["Hf", 0.3968, 0.1393, 0.0719], ["Hf", 0.6264, 0.6863, 0.6314], ["Ca", 0.7409, 0.6315, 0.0066], ["Ca", 0.8494, 0.5489, 0.7382], ["O", 0.0884, 0.7233, 0.9936], ["O", 0.0506, 0.1544, 0.5379], ["O", 0.2338, 0.0998, 0.4046], ["O", 0.8092, 0.4755, 0.4028], ["O", 0.1916, 0.8752, 0.7877], ["O", 0.9122, 0.5248, 0.939], ["Hf", 0.8192, 0.6019, 0.2853], ["Hf", 0.5097, 0.7398, 0.9097], ["O", 0.8456, 0.0123, 0.0045], ["Hf", 0.1365, 0.5268, 0.6094], ["Ca", 0.6693, 0.0165, 0.0393], ["Hf", 0.0153, 0.5768, 0.0812], ["Ca", 0.9267, 0.0558, 0.4286], ["Ca", 0.6973, 0.1353, 0.6369], ["O", 0.7451, 0.7938, 0.5715], ["O", 0.9126, 0.7367, 0.7498], ["O", 0.984, 0.6014, 0.5839], ["O", 0.3847, 0.7945, 0.0281], ["O", 0.0604, 0.212, 0.8137], ["Ca", 0.3348, 0.782, 0.6826], ["Hf", 0.2942, 0.6849, 0.136], ["O", 0.3381, 0.0741, 0.9044], ["O", 0.4794, 0.7065, 0.5611], ["Hf", 0.1888, 0.2497, 0.4814], ["O", 0.2789, 0.2536, 0.0621], ["O", 0.4878, 0.1203, 0.6636], ["Hf", 0.6264, 0.0976, 0.3211], ["O", 0.881, 0.1121, 0.7299], ["O", 0.3146, 0.0211, 0.1573], ["Hf", 0.4789, 0.3167, 0.3322], ["O", 0.5475, 0.4691, 0.4018], ["Ca", 0.2353, 0.9349, 0.9913], ["Hf", 0.0694, 0.7692, 0.8227], ["O", 0.8313, 0.2765, 0.5337], ["O", 0.7127, 0.5124, 0.1734], ["O", 0.638, 0.8252, 0.9957], ["O", 0.6968, 0.5421, 0.6039], ["Hf", 0.4951, 0.0347, 0.8187], ["Ca", 0.2336, 0.4144, 0.1552], ["O", 0.0698, 0.0448, 0.0463], ["O", 0.3714, 0.2796, 0.4628], ["O", 0.3061, 0.4809, 0.6382], ["O", 0.4204, 0.6346, 0.8084], ["Ca", 0.1554, 0.1532, 0.2047], ["Hf", 0.9557, 0.2499, 0.6524], ["O", 0.1418, 0.4279, 0.819], ["O", 0.0687, 0.4157, 0.0614], ["O", 0.4449, 0.432, 0.1986], ["Hf", 0.2906, 0.52, 0.8271], ["Ca", 0.0869, 0.6836, 0.3361], ["O", 0.4162, 0.665, 0.2595], ["Ca", 0.4758, 0.4411, 1.0], ["Hf", 0.8848, 0.1223, 0.1506], ["O", 0.97, 0.5319, 0.2521], ["O", 0.4913, 0.1968, 0.2119], ["O", 0.6591, 0.6888, 0.8084], ["Ca", 0.7815, 0.876, 0.8224], ["O", 0.3101, 0.935, 0.5559], ["O", 0.0794, 0.371, 0.5563], ["O", 0.1737, 0.6454, 0.7439], ["O", 0.7287, 0.1528, 0.182], ["O", 0.9069, 0.3771, 0.7557], ["O", 0.7338, 0.0406, 0.445], ["O", 0.6247, 0.2619, 0.3977], ["Ca", 0.5368, 0.8095, 0.1712], ["Hf", 0.5638, 0.5608, 0.2352], ["Ca", 0.4374, 0.3257, 0.6607], ["Hf", 0.966, 0.0827, 0.8954], ["O", 0.3833, 0.3765, 0.8462], ["O", 0.5466, 0.6138, 0.0514], ["O", 0.9725, 0.1903, 0.2775], ["O", 0.4782, 0.0471, 0.4019], ["O", 0.1656, 0.3199, 0.3195], ["O", 0.8816, 0.6915, 0.1203], ["O", 0.6593, 0.6955, 0.2895], ["O", 0.2093, 0.8051, 0.2222], ["O", 0.9816, 0.9137, 0.8629], ["Ca", 0.3832, 0.5792, 0.4683], ["Ca", 0.3051, 0.9313, 0.3354], ["Ca", 0.7508, 0.8643, 0.353], ["Hf", 0.3768, 0.085, 0.5322], ["O", 0.897, 0.9701, 0.247], ["O", 0.6587, 0.0139, 0.8008], ["O", 0.1988, 0.6118, 0.4717], ["O", 0.0063, 0.8885, 0.5423], ["O", 0.3082, 0.5477, 0.0076], ["O", 0.4644, 0.8703, 0.798], ["Ca", 0.9665, 0.3647, 0.36], ["Ca", 0.2435, 0.2379, 0.8429], ["O", 0.6212, 0.3187, 0.6457], ["O", 0.1631, 0.5894, 0.1837], ["Ca", 0.1403, 0.9987, 0.6307], ["Hf", 0.6945, 0.3891, 0.5058], ["Hf", 0.9984, 0.3658, 0.9096], ["Hf", 0.9125, 0.7563, 0.5628], ["O", 0.6223, 0.9535, 0.2316], ["O", 0.2648, 0.1799, 0.6401], ["O", 0.9222, 0.2273, 0.9973], ["O", 0.5345, 0.1225, 0.9678]]}, "run_times": ["r²SCAN and HSE06 on the channel's crystal in our DFT code (4 atoms): 11 s on 16 vCPUs (Intel Xeon).", "melt, quench and vibrations of the glass with PET-MAD, 6 runs (105 atoms): 2,150 to 2,675 s each on 4 vCPUs (AMD EPYC).", "r²SCAN relaxation of the glass in our DFT code, 6 runs (105 atoms): 153 to 1,442 s each on 16 vCPUs (AMD EPYC, Intel Xeon).", "levels of the glass in our DFT code, once with HSE06 and twice with dielectric-dependent PBE0, 6 runs (105 atoms): 426 to 1,017 s each on 16 vCPUs (AMD EPYC, Intel Xeon).", "melt and quench of the insulator on the channel with PET-MAD, 10 runs (287 atoms): 687 to 2,300 s each on 16 vCPUs (AMD EPYC, Intel Xeon).", "r²SCAN relaxation of the stack in our DFT code, 10 runs (377 atoms): 461 to 1,444 s each on 16 vCPUs (AMD EPYC, Intel Xeon)."]}